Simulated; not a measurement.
{"formula": "Ag2CuAlO4", "space_group": "P2/m", "property": "magnetic ground state among collinear orders", "method": {"name": "r²SCAN+U (U = 3 eV on Cu)", "program": "dft", "known_error": "It can choose the wrong order, or give one to a crystal that really has none, and on three antiferromagnets of divalent Cu in our tests, r²SCAN with a U made the strongest coupling 1.3 to 1.9 times the measured one. Its competing phases and elements may have used one too. Put on one zero, their energies agreed within 0.13 meV per atom in nine of ten, but about one magnetic run in fifty ended in another state."}, "notes": ["The moments are spins alone, and a site's is that within a sphere whose radius is about 0.4 of its atom's shortest bond.", "A label such as O1 counts that element's sites, in the structure's order.", "In our tests on ten oxides and oxychlorides of divalent Cu, the gap in r²SCAN with a U missed measured ones by 0.4 eV on average, and was from 1.0 too narrow to 0.4 too wide.", "Where Cu is beyond divalent, the gap and the moments can be false: r²SCAN with a U gave both to LaCuO₃, whose films are paramagnetic metals (Wang et al., arXiv:2504.07369, 2025)."], "caution": "Some of these results are doubtful; see the notes after them.", "values": {"magnetic_order": "antiferromagnetic", "kind_of_order_is_decided_in_this_method": true, "net_moment_μB_per_formula_unit": 0.0, "site_moments_μB": {"Cu": [0.94, -0.94], "O1": [0.27, -0.27], "O2": [0.13, -0.13]}, "list_of_orders": [{"order": "the ground state's order (spins opposed in none of the Cu–Cu pairs at 2.92 Å, all at 5.08 Å and none at 6.37 Å)", "energy_meV_per_magnetic_atom": -41}, {"order": "spins opposed in none of the Cu–Cu pairs at 2.92 Å, none at 5.08 Å and all at 6.37 Å", "energy_meV_per_magnetic_atom": -9.2}, {"order": "spins opposed in half of the Cu–Cu pairs at 2.92 Å, all at 5.08 Å and all at 6.37 Å", "energy_meV_per_magnetic_atom": -9.1}, {"order": "spins opposed in all of the Cu–Cu pairs at 2.92 Å, none at 5.08 Å and none at 6.37 Å", "energy_meV_per_magnetic_atom": -0.3}, {"order": "parallel spins", "energy_meV_per_magnetic_atom": 0}]}, "structure": {"cell": {"a": 5.069, "b": 2.918, "c": 6.365, "beta": 105.39}, "sites": [["Ag", "1a", 0, 0, 0], ["Ag", "1e", 0.5, 0.5, 0], ["Cu", "1f", 0, 0.5, 0.5], ["Al", "1g", 0.5, 0, 0.5], ["O", "2m", 0.1268, 0, 0.3389], ["O", "2n", 0.3993, 0.5, 0.66]], "relaxed_in": "r²SCAN+U (U = 3 eV on Cu)", "starting_structure": "a calculated one, made by putting other elements into a structure from the Materials Project or the Crystallography Open Database and relaxing it with the learned potential PET-OMat"}, "ground_state": {"method": "r²SCAN+U", "program": "dft", "energy_above_hull_meV_per_atom": 9}, "notes_on_the_results": {"notes": ["By their coarse meshes of k-points, the list's energies can be several meV off.", "Spins are parallel out to 2.92 Å, and opposed in all of the Cu–Cu pairs at 5.07 Å and in 2/3 at 5.84 Å. The spins form alternating (100) layers, 4.9 Å apart.", "This is the lowest state found from 14 collinear starts. The list's distances and energies, per Cu, are from rougher runs with fewer k-points, on the structure relaxed from parallel spins. With the two compared states relaxed and with the full k-points, this state lies 41 meV per Cu below parallel spins. The list leaves out further states, from +1.6 up. In the list, the state at 0 is a metal."]}}